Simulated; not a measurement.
{"conductor": "CoSi2 (fluorite)", "boundary": "Σ11 (113)[1-10] symmetric tilt boundary", "disorientation_deg": 50.5, "guest": "Mo in place of Si", "series": ["The resistance that guests add to the Σ11 (113)[1-10] symmetric tilt boundary of CoSi2 (fluorite)", "The resistance that Mo adds to conductors' grain boundaries"], "method": "Landauer transmission at zero bias between two semi-infinite perfect crystals, from plane-wave PAW DFT in our DFT code, in r²SCAN, PBEsol and LAK (the meta-GGA of Lebeda, Aschebrock and Kümmel), all on one structure. The junction's potential comes from a slab of 181 atoms, with about 15 Å or more of each crystal, k-points that span 38 Å or more, a Gaussian smearing of 0.1 eV and no search for lower electronic states. Each crystal's potential comes from a bulk run of its own. The plane waves fade out smoothly around 510 eV in r²SCAN, 390 eV in PBEsol and 570 eV in LAK. The conductance per area, G, is averaged over the electrons' energies at 300 K, with the atoms at rest, and is summed over 422 inequivalent k-points in r²SCAN, which the program refined. With G₁ and G₂ the perfect crystals' ballistic conductances, the specific resistance is 1/G − (1/G₁ + 1/G₂)/2, a formula that takes the arriving electrons' directions to be randomised. 1 fΩ m² is 10⁻¹⁵ Ω m². Those sizes and methods are of the cell with 2.13 guests per nm². The clean boundary has the same cutoffs, in its own repeat.", "structure_found_by": "The clean boundary is flat, ordered and at 0 K. 2,272 trials on interatomic potentials, ranked by the learned potential PET-MAD, proposed its forms, at the crystal's own composition. r²SCAN relaxed the best in a periodic bicrystal, whose boundaries are about 12 Å apart, and this is the lowest that ended soundly, or the simplest that ties with it. It was then set between two perfect crystals at r²SCAN's lattice, which were held at the offset of that bicrystal's grains, and r²SCAN relaxed the 18 Å between them again, in a slab with about 7 Å or more of each. At 1.07 guests per nm², a learned potential proposed the guest's sites, r²SCAN relaxed 10 of them, and the lowest sound one was taken. Each denser cell starts from that site in a smaller repeat, with no new search, so it needn't be the lowest form at its coverage, and whether it would form wasn't calculated. Every cell was relaxed as a bicrystal with guests at one of its two boundaries, whose grains could part and slide, and then between perfect crystals as the clean one was. The guests are an ordered array, and not a random one. The dilute guest had no moment over 0.1 μB, so no cell has spin.", "tests": "On 15 ordered grain boundaries in 11 conductors, 25 Å of each crystal in the slab changed the resistance by at most 0.5%. Relaxing a region about 10 Å thicker around each of those boundaries changed its resistance by at most 2%. As a second code, SIESTA with TBtrans repeated 200 of our smaller ordered boundaries in PBEsol, on the same structures and by the same formula. Of those, 95 had a guest, and 183 were drawn at random. It gave no result on 2 more. Our DFT code's whole resistance differed from SIESTA's by a median 1.3%, and by at most 20%. In seven null tests, in which the guest was the host's own atom in a shaken supercell, the resistance came within 1.5% of the clean boundary's, and our margin for a real change is twice that. Without the refined run, what the guests add in the main method moved by a median 0.2% of the clean boundary's resistance, and by at most 3%, in 51 cells of 19 cases. A null test at copper's coherent twin was then 3.6% off, so without that run the margin is 7% at a boundary that reflects under a tenth.", "lab_check": "We found no usable measurement of what a known amount of an impurity adds to a boundary's resistance. On elemental metals' clean boundaries this method missed its lab check, as in earlier studies, since real polycrystals resisted up to several times as much.", "the_dilute_site": {"about": "In r²SCAN, PBEsol and RPBE, on r²SCAN's structures, scaled to each method's lattice, at a fixed length and at 0 K. A negative energy favours the boundary over the guest's lowest such site in the bulk. In 20 tests, twice the area moved such an energy by about 0.04 eV on average (3 to 6% of the mean size), and by 0.2 eV at most. The lab check above isn't of these energies.", "sort": "in place of Si", "distance_from_the_boundary's_plane_A": 2.21, "segregation_energy_eV": {"r²SCAN": -0.27, "PBEsol": -0.24, "RPBE": -0.22}}, "by_coverage": [{"guests_per_nm2": 1.07, "guests'_spacing_along_their_rows_and_between_those_A": [8.4, 11.1], "doubts": ["Some of these results are doubtful; see the notes after them."], "results": {"r²SCAN": {"specific_resistance_fOhm_m2": 2.73, "conductance_per_fOhm_m2": 0.2515, "perfect_crystal's_ballistic_conductance_per_fOhm_m2": 0.802, "percent_of_channels_reflected": 68.6, "program's_estimate_of_the_k_sum's_error_in_the_conductance_percent": 0.7}, "PBEsol": {"specific_resistance_fOhm_m2": 2.59, "conductance_per_fOhm_m2": 0.2618, "perfect_crystal's_ballistic_conductance_per_fOhm_m2": 0.811, "percent_of_channels_reflected": 67.7, "program's_estimate_of_the_k_sum's_error_in_the_conductance_percent": 0.6}, "LAK": {"specific_resistance_fOhm_m2": 2.84, "conductance_per_fOhm_m2": 0.2438, "perfect_crystal's_ballistic_conductance_per_fOhm_m2": 0.794, "percent_of_channels_reflected": 69.3, "program's_estimate_of_the_k_sum's_error_in_the_conductance_percent": 0.7}}, "clean_boundary's_specific_resistance_fOhm_m2": {"r²SCAN": 1.99, "PBEsol": 1.87, "LAK": 2.06}, "added_resistance_fOhm_m2": {"r²SCAN": 0.74, "PBEsol": 0.71, "LAK": 0.78}, "added_as_percent_of_the_clean": {"r²SCAN": 37, "PBEsol": 38, "LAK": 38}, "agreement": "All 3 methods with a value have it raise the resistance, by 37% to 38%.", "in_r²SCAN": {"guest's_neighbours_within_1.25_times_its_shortest_bonds_A": {"Co": [2.33, 2.36, 2.37, 2.55], "Si": [2.58, 2.64, 2.66, 2.75, 2.75, 2.78]}, "widening_over_the_clean_boundary_A": 0.02, "grains'_slide_from_the_start_A": 0.02, "largest_change_in_a_distance_under_3.5_A_from_the_start_A": 0.01, "guest's_Bader_charge_e": "left out, as the program doubted its basins"}, "notes_on_the_results": {"doubts": ["In r²SCAN and PBEsol and LAK this cell or the clean one lacks the second, refined self-consistent run, so their difference is less sure."]}}, {"guests_per_nm2": 2.13, "guests'_spacing_along_their_rows_and_between_those_A": [6.5, 7.2], "doubts": ["Some of these results are doubtful; see the notes after them."], "results": {"r²SCAN": {"specific_resistance_fOhm_m2": 4.14, "conductance_per_fOhm_m2": 0.1856, "perfect_crystal's_ballistic_conductance_per_fOhm_m2": 0.802, "percent_of_channels_reflected": 76.9, "program's_estimate_of_the_k_sum's_error_in_the_conductance_percent": 0.8}, "PBEsol": {"specific_resistance_fOhm_m2": 3.9, "conductance_per_fOhm_m2": 0.1947, "perfect_crystal's_ballistic_conductance_per_fOhm_m2": 0.81, "percent_of_channels_reflected": 76.0, "program's_estimate_of_the_k_sum's_error_in_the_conductance_percent": 0.8}, "LAK": {"specific_resistance_fOhm_m2": 4.34, "conductance_per_fOhm_m2": 0.1788, "perfect_crystal's_ballistic_conductance_per_fOhm_m2": 0.796, "percent_of_channels_reflected": 77.5, "program's_estimate_of_the_k_sum's_error_in_the_conductance_percent": 0.8}}, "clean_boundary's_specific_resistance_fOhm_m2": {"r²SCAN": 1.99, "PBEsol": 1.87, "LAK": 2.06}, "added_resistance_fOhm_m2": {"r²SCAN": 2.16, "PBEsol": 2.03, "LAK": 2.27}, "added_as_percent_of_the_clean": {"r²SCAN": 109, "PBEsol": 108, "LAK": 110}, "agreement": "All 3 methods with a value have it raise the resistance, by 108% to 110%.", "in_r²SCAN": {"guest's_neighbours_within_1.25_times_its_shortest_bonds_A": {"Co": [2.32, 2.35, 2.37, 2.56], "Si": [2.58, 2.64, 2.64, 2.75, 2.75, 2.79]}, "widening_over_the_clean_boundary_A": 0.04, "grains'_slide_from_the_start_A": 0.06, "largest_change_in_a_distance_under_3.5_A_from_the_start_A": 0.09, "guest's_Bader_charge_e": "left out, as the program doubted its basins"}, "notes_on_the_results": {"doubts": ["In r²SCAN and PBEsol and LAK this cell or the clean one lacks the second, refined self-consistent run, so their difference is less sure."]}}], "the_boundary": {"about": "In r²SCAN, for the clean boundary in the periodic bicrystal. A bond joins unlike atoms within 2.88 Å. An atom is disturbed if its neighbours lie, as a root mean square, over a tenth of the shortest bond from their places in either grain.", "lattice_constants_A": [5.316, 5.316, 5.316], "energy_J_m2": 1.024, "excess_volume_A3_per_A2": 0.06, "repeat's_area_A2": 46.9, "the_boundary's_plane_is": "no mirror or glide plane", "disturbed_atoms_per_nm2": 44.8, "net_bonds_missing_per_nm2": -2.1, "shortest_distances_A": {"bicrystal": {"Co–Co": 2.54, "Co–Si": 2.19, "Si–Si": 2.24}, "bulk": {"Co–Co": 3.76, "Co–Si": 2.3, "Si–Si": 2.66}}}, "structure_at_2.13_guests_per_nm2": {"guest's_place_among_the_atoms_between_counted_from_0": 43, "repeat_in_the_plane_A": [[7.5173, 0.0, 0.0], [1.8793, 6.233, 0.0]], "lower_crystal": {"fills_the_heights_below_A": 2.796, "vectors_A": [[-3.7587, 0.0, 0.0], [1.8793, -6.233, 0.0], [1.8793, -2.8332, 1.6027]], "atoms_A": [["Co", 1.877, 0.642, 0.392], ["Si", 1.877, 1.775, 2.395], ["Si", 1.877, 4.042, 6.402]]}, "atoms_between_A": [["Si", 3.757, 3.472, 3.2], ["Si", 7.515, 3.473, 3.2], ["Co", 7.513, 1.202, 3.592], ["Co", 3.759, 1.203, 3.592], ["Si", 5.638, 5.169, 4.005], ["Si", 1.876, 5.17, 4.003], ["Si", 5.636, 0.639, 4.792], ["Si", 1.877, 0.627, 4.769], ["Co", 3.756, 4.602, 5.217], ["Co", 7.516, 4.606, 5.218], ["Si", 7.508, 2.337, 5.589], ["Si", 3.764, 2.334, 5.593], ["Si", 1.877, 4.046, 6.422], ["Si", 5.636, 4.05, 6.428], ["Co", 1.875, 1.744, 6.761], ["Co", 5.638, 1.759, 6.804], ["Si", 3.749, 5.724, 7.218], ["Si", 7.522, 5.726, 7.22], ["Si", 3.749, 1.19, 7.974], ["Si", 7.521, 1.192, 7.979], ["Co", 5.636, 5.184, 8.486], ["Co", 1.876, 5.177, 8.495], ["Si", 1.881, 2.864, 8.689], ["Si", 5.637, 2.904, 8.754], ["Si", 7.446, 4.63, 9.674], ["Si", 3.832, 4.609, 9.673], ["Co", 7.55, 2.348, 10.021], ["Co", 3.731, 2.301, 10.021], ["Si", 7.499, 0.071, 10.481], ["Si", 5.648, 6.173, 10.573], ["Co", 1.88, 4.025, 10.768], ["Si", 5.642, 1.723, 10.965], ["Si", 1.883, 1.571, 10.997], ["Co", 7.587, 5.66, 11.993], ["Co", 3.704, 5.594, 12.026], ["Si", 3.658, 3.218, 12.087], ["Si", 7.634, 3.282, 12.145], ["Si", 5.669, 1.53, 13.198], ["Si", 1.874, 1.423, 13.266], ["Si", 5.704, 6.05, 13.442], ["Si", 9.349, 6.112, 13.564], ["Co", 3.773, 2.126, 14.14], ["Co", 7.53, 2.204, 14.155], ["Mo", 3.768, 4.487, 14.333], ["Si", 7.523, 4.465, 14.455], ["Si", 5.648, 2.779, 15.382], ["Si", 1.891, 2.782, 15.385], ["Co", 5.637, 5.062, 15.587], ["Co", 1.881, 5.071, 15.613], ["Si", 7.51, 1.094, 16.176], ["Si", 3.778, 1.065, 16.176], ["Si", 7.519, 5.631, 16.891], ["Si", 3.763, 5.636, 16.873], ["Co", 1.89, 1.668, 17.354], ["Co", 5.641, 1.677, 17.361], ["Si", 5.661, 3.964, 17.697], ["Si", 1.867, 3.96, 17.702], ["Si", 7.528, 2.25, 18.55], ["Si", 3.761, 2.252, 18.546], ["Co", 3.766, 4.52, 18.883], ["Co", 7.521, 4.52, 18.916], ["Si", 5.647, 0.542, 19.35], ["Si", 1.882, 0.545, 19.348], ["Si", 5.638, 5.086, 20.124], ["Si", 1.89, 5.085, 20.123], ["Co", 7.525, 1.114, 20.544], ["Co", 3.762, 1.117, 20.537], ["Si", 3.765, 3.393, 20.923], ["Si", 7.521, 3.389, 20.932]], "upper_crystal": {"fills_the_heights_above_A": 21.333, "vectors_A": [[3.7587, 0.0, 0.0], [-1.8793, 6.233, 0.0], [-1.8793, 2.8332, 1.6027]], "atoms_A": [["Co", 7.522, 5.657, 12.518], ["Si", 7.522, 4.524, 14.522], ["Si", 7.522, 2.257, 18.529]]}}, "run_times": ["r²SCAN relaxation between two leads, in our DFT code (121 atoms): 16 s on one H200.", "r²SCAN relaxation of a bicrystal and its third vector, in our DFT code, 2 runs (90 to 180 atoms): 48 to 85 s each on 32 vCPUs (AMD EPYC).", "r²SCAN relaxation of a bicrystal and its third vector, in our DFT code, 2 runs (90 to 180 atoms): 11 to 14 s each on one H200.", "r²SCAN relaxation between two leads, in our DFT code, 2 runs (121 to 242 atoms): 235 to 678 s each on 32 vCPUs (Intel Xeon).", "r²SCAN transmission in our DFT code (362 atoms): 350 s on one H100.", "PBEsol transmission in our DFT code, 2 runs (181 to 362 atoms): 102 to 294 s each on one H100.", "LAK transmission in our DFT code, 2 runs (181 to 362 atoms): 139 to 408 s each on one H100.", "r²SCAN transmission in our DFT code, 2 runs (181 atoms): 1,387 to 1,763 s each on 32 vCPUs (AMD EPYC, Intel Xeon).", "PBEsol transmission in our DFT code (181 atoms): 5,811 s on 32 vCPUs (Intel Xeon).", "LAK transmission in our DFT code (181 atoms): 3,809 s on 32 vCPUs (AMD EPYC)."]}